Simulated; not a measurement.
{"material": "amorphous SiO₂/largely crystalline HfO₂ with an oxide layer of 50% Li and 50% Sc", "family": "dipole layers between amorphous silica and largely crystalline hafnia", "design": {"dopant": "Sc", "codopant": "Li", "share": 50}, "added_cations_1e14_per_cm2": {"Li": 3.63, "Sc": 3.63}, "method": "Learned potentials made this structure. NEP89 quenched the two films, and PET-MAD relaxed them, and then, with every mass set to 25 u, melted the middle of the stack at 5000 K, held it at 3200 K for 4.5 ps, cooled it to 1400 K in 9 ps and then to 100 K, and relaxed it. r²SCAN at 500 eV (PAW, Γ point, dipole correction) then relaxed it for up to 12 steps, towards 0.12 eV/Å. Atoms tagged 0 stayed where the potentials put them, and those tagged 2 moved as one body. The undoped stacks' and crystalline oxides' values were calculated beforehand in the DFT code, with the same PAW files. A threshold shift is the vacuum step of a blank, which is the same stack with a layer of HfO₂, less this stack's.", "check_against_measurements": "This method missed its check: for six elements, differences between mean shifts were 0.32 V off, where 0.25 was allowed and predicting no change gives 0.44. That supports a large change's direction, and not its size. The other quantities are unchecked. No measured shift was compared for Li. Measured with Sc alone, in other stacks: −0.05 V for a whole film of its oxide, with fixed charge taken out (Adachi et al., ECS Transactions 11(4), 157, 2007).", "limits": "There is no silicon channel, gate metal or fixed charge, and the layer was put at the interface by hand. The potentials have no explicit long-range electrostatics. PET-MAD's energies favour large dipoles more than r²SCAN's do, so it probably exaggerates differences between layers. The slab's free faces can set its gap. The melt's height is fixed by an assumed volume for each oxide, which the added thickness mostly repeats.", "note": "This is one small glass. Its step scatters from glass to glass by 0.6 to 1.2 V, depending on the layer, so only the mean of many is a prediction. A state's shares are as the DFT code divides it among the atoms, and another division would give other shares.", "zero_of_the_shifts": "The blank only adds HfO₂ to HfO₂, which should shift nothing, yet its vacuum step lies 0.26 ± 0.05 V from that of the stack with no layer, for an unknown cause. So the zero of these shifts is unsure by about that much, and those from the blank were mostly more negative than the measured ones.", "threshold_shift_of_all_cells_V": {"mean": -0.654, "standard_error": 0.082, "cells": 128, "mean_from_the_stack_with_no_layer": -0.389}, "r2SCAN": {"vacuum_step_hafnia_less_silica_eV": -0.923, "slab_gap_eV": 3.69, "highest_filled_state_shares": {"O": 0.93, "Si": 0.04, "Hf": 0.0, "Sc": 0.0, "Li": 0.03}, "lowest_empty_state_shares": {"O": 0.38, "Si": 0.0, "Hf": 0.62, "Sc": 0.0, "Li": 0.0}, "threshold_shift_V": -0.899, "largest_force_left_eV_per_angstrom": 0.101, "dopants": {"Li": {"effective_coordination_number": 3.14, "oxygen_bond_angstrom": 1.988, "share_of_its_oxygens_on_Si": 0.82, "share_of_its_oxygens_on_Hf": 0.27}, "Sc": {"effective_coordination_number": 4.01, "oxygen_bond_angstrom": 2.027, "share_of_its_oxygens_on_Si": 0.75, "share_of_its_oxygens_on_Hf": 0.38}}, "Si_O_Si_bridges": 38, "oxygens_on_one_Si": 20, "O_O_bonds": 0}, "structure_from_the_learned_potentials": {"cell_angstrom": [10.5, 10.5, 28.0], "elements": "O O Si O O O O O O Si Si Si Si O O Si O Si O O O Si Si O O Si O O Si O O O O Si O Si Si O O Si O O O O O O O O Si O O O Si O O O O Si Si Si Si O Si Si O O O O O Si O O Hf O O Hf O Hf Hf O O O Hf Hf O O Hf O Hf O Hf O O O Hf O Hf O O O O O Hf O O O O O O O O O O O O O O O O Hf O O Hf Hf O O O Hf O O Hf Hf O O O Hf O O Hf Hf O Hf Hf Hf Sc O Li O Li O O Sc O Li O O Sc Li O Sc", "tags": "1100100101001000111011101110101010011110011010010110010101100001001110102121212121212111222222121111122122221112111121111112112222112222122121221111111111111111", "positions_angstrom": [[3.268, 4.406, 9.611], [4.687, 8.522, 9.917], [0.344, 5.976, 6.187], [9.718, 9.804, 5.376], [3.433, 2.13, 15.414], [4.152, 6.838, 7.874], [7.251, 0.693, 5.26], [7.238, 1.582, 11.911], [0.529, 8.757, 7.495], [5.454, 9.721, 10.767], [0.458, 9.596, 8.867], [3.5, 6.407, 6.447], [10.072, 6.007, 15.981], [6.832, 5.11, 6.738], [0.654, 3.058, 7.919], [5.507, 4.121, 6.606], [6.723, 10.278, 9.784], [2.93, 5.83, 12.767], [7.949, 5.946, 8.984], [6.113, 8.684, 7.88], [1.864, 2.275, 10.219], [4.864, 4.04, 9.64], [7.355, 5.578, 10.443], [4.323, 5.068, 5.99], [2.83, 8.448, 18.41], [4.887, 9.613, 15.494], [2.115, 5.523, 14.138], [5.189, 3.599, 8.114], [0.563, 2.073, 9.183], [5.562, 2.706, 5.734], [6.094, 9.257, 12.202], [8.28, 10.356, 7.464], [6.681, 3.968, 12.865], [6.818, 10.139, 8.147], [4.544, 0.043, 5.344], [2.111, 3.93, 10.623], [3.714, 1.412, 14.007], [4.304, 0.299, 11.01], [9.589, 9.525, 9.701], [5.759, 1.071, 5.897], [3.595, 9.379, 7.494], [10.354, 7.748, 11.717], [5.17, 2.921, 10.783], [9.48, 6.137, 7.117], [6.445, 10.168, 15.391], [8.721, 3.647, 7.468], [3.735, 7.748, 5.485], [1.642, 9.045, 9.936], [0.486, 8.895, 5.86], [9.759, 2.24, 10.164], [8.336, 4.332, 10.835], [1.92, 6.02, 6.665], [4.563, 8.34, 8.298], [9.985, 3.324, 12.669], [1.916, 9.595, 5.416], [5.795, 5.253, 10.139], [0.292, 7.362, 5.291], [1.341, 8.165, 11.414], [6.042, 2.66, 12.139], [8.717, 0.44, 5.992], [3.476, 9.358, 5.866], [0.119, 4.393, 5.709], [10.071, 3.192, 6.703], [9.74, 3.625, 11.118], [9.642, 1.796, 5.99], [0.574, 0.648, 8.491], [2.338, 6.886, 11.648], [9.748, 5.01, 14.688], [7.419, 6.79, 11.473], [8.234, 5.179, 7.605], [1.706, 9.402, 12.429], [5.866, 0.78, 7.494], [6.595, 5.884, 21.213], [8.839, 5.61, 16.976], [4.846, 6.997, 20.922], [6.18, 6.742, 16.525], [6.593, 4.511, 22.685], [4.668, 4.464, 18.435], [1.347, 3.22, 22.313], [2.464, 1.62, 13.024], [3.096, 4.511, 22.684], [6.623, 5.12, 18.816], [8.346, 8.47, 22.309], [6.758, 1.326, 16.994], [1.348, 9.725, 20.726], [10.022, 0.491, 19.082], [8.56, 4.453, 18.553], [10.439, 3.304, 18.367], [3.094, 5.884, 21.211], [3.095, 9.761, 22.685], [10.096, 0.637, 21.209], [10.096, 4.513, 22.686], [3.096, 2.07, 22.74], [6.596, 7.32, 22.738], [4.605, 9.215, 18.699], [1.347, 4.475, 20.729], [8.482, 8.781, 15.424], [5.225, 2.495, 17.658], [1.004, 5.621, 16.702], [10.256, 8.481, 18.43], [7.169, 7.489, 14.649], [8.344, 4.475, 20.73], [8.346, 3.22, 22.313], [7.423, 2.065, 15.047], [10.096, 2.072, 22.737], [3.095, 7.32, 22.736], [4.846, 1.748, 20.923], [10.096, 7.323, 22.737], [8.13, 2.609, 17.646], [5.575, 7.655, 18.275], [8.726, 0.094, 16.812], [8.344, 9.725, 20.725], [4.799, 8.028, 15.575], [8.77, 9.93, 13.795], [3.165, 0.49, 19.115], [3.108, 5.644, 19.15], [8.345, 6.999, 20.921], [10.031, 7.552, 15.472], [0.17, 2.589, 15.528], [7.874, 3.937, 14.47], [4.007, 10.31, 14.333], [6.665, 0.133, 18.753], [10.112, 1.721, 17.181], [6.595, 0.634, 21.212], [10.094, 5.683, 19.202], [4.55, 5.531, 16.836], [10.095, 9.763, 22.679], [1.347, 8.47, 22.309], [4.845, 9.722, 20.728], [1.347, 1.752, 20.922], [8.551, 9.459, 18.581], [1.329, 4.819, 18.556], [4.847, 4.473, 20.727], [6.596, 2.07, 22.739], [6.596, 9.761, 22.684], [4.846, 8.468, 22.311], [7.723, 8.188, 17.208], [8.345, 1.751, 20.921], [3.095, 0.634, 21.213], [3.25, 1.624, 17.353], [1.345, 7.0, 20.92], [1.308, 9.653, 18.644], [10.095, 5.885, 21.213], [4.847, 3.219, 22.311], [2.449, 0.422, 11.445], [0.56, 4.432, 10.478], [10.325, 9.092, 13.05], [4.523, 10.368, 16.927], [2.9, 6.038, 15.834], [2.634, 4.281, 12.101], [5.126, 1.896, 13.298], [0.847, 3.778, 14.115], [2.779, 3.369, 18.11], [8.52, 0.511, 10.427], [4.47, 6.24, 12.975], [6.769, 4.99, 15.547], [7.154, 0.476, 13.564], [8.952, 8.034, 10.648], [1.397, 0.622, 17.173], [6.121, 7.3, 12.919]]}, "structure_after_r2SCAN": {"cell_angstrom": [10.5, 10.5, 28.0], "elements": "O O Si O O O O O O Si Si Si Si O O Si O Si O O O Si Si O O Si O O Si O O O O Si O Si Si O O Si O O O O O O O O Si O O O Si O O O O Si Si Si Si O Si Si O O O O O Si O O Hf O O Hf O Hf Hf O O O Hf Hf O O Hf O Hf O Hf O O O Hf O Hf O O O O O Hf O O O O O O O O O O O O O O O O Hf O O Hf Hf O O O Hf O O Hf Hf O O O Hf O O Hf Hf O Hf Hf Hf Sc O Li O Li O O Sc O Li O O Sc Li O Sc", "tags": "1100100101001000111011101110101010011110011010010110010101100001001110102121212121212111222222121111122122221112111121111112112222112222122121221111111111111111", "positions_angstrom": [[3.247, 4.437, 9.608], [4.687, 8.516, 9.914], [0.344, 5.976, 6.187], [9.718, 9.804, 5.376], [3.476, 2.189, 15.204], [4.152, 6.838, 7.874], [7.251, 0.693, 5.26], [7.302, 1.639, 11.753], [0.529, 8.757, 7.495], [5.467, 9.724, 10.739], [0.458, 9.596, 8.867], [3.5, 6.407, 6.447], [10.133, 6.211, 15.804], [6.832, 5.11, 6.738], [0.654, 3.058, 7.919], [5.507, 4.121, 6.606], [6.738, 10.27, 9.773], [2.986, 5.869, 12.665], [7.914, 6.019, 8.933], [6.113, 8.684, 7.88], [1.87, 2.286, 10.191], [4.847, 4.088, 9.617], [7.331, 5.618, 10.383], [4.323, 5.068, 5.99], [2.902, 8.566, 18.112], [4.977, 9.628, 15.297], [2.16, 5.705, 14.043], [5.189, 3.599, 8.114], [0.565, 2.072, 9.179], [5.562, 2.706, 5.734], [6.122, 9.271, 12.164], [8.28, 10.356, 7.464], [6.742, 4.007, 12.753], [6.818, 10.139, 8.147], [4.544, 0.043, 5.344], [2.089, 3.928, 10.6], [3.775, 1.422, 13.829], [4.334, 0.322, 10.942], [9.608, 9.525, 9.722], [5.759, 1.071, 5.897], [3.595, 9.379, 7.494], [10.446, 7.645, 11.658], [5.166, 2.963, 10.735], [9.48, 6.137, 7.117], [6.535, 10.177, 15.18], [8.721, 3.647, 7.468], [3.735, 7.748, 5.485], [1.672, 9.051, 9.889], [0.486, 8.895, 5.86], [9.767, 2.232, 10.166], [8.298, 4.329, 10.66], [1.92, 6.02, 6.665], [4.563, 8.34, 8.298], [9.85, 3.464, 12.631], [1.916, 9.595, 5.416], [5.764, 5.318, 10.091], [0.292, 7.362, 5.291], [1.407, 8.127, 11.338], [6.101, 2.702, 12.038], [8.717, 0.44, 5.992], [3.476, 9.358, 5.866], [0.119, 4.393, 5.709], [10.071, 3.192, 6.703], [9.69, 3.658, 11.049], [9.642, 1.796, 5.99], [0.574, 0.648, 8.491], [2.449, 6.873, 11.484], [9.809, 5.214, 14.523], [7.451, 6.801, 11.441], [8.234, 5.179, 7.605], [1.78, 9.328, 12.381], [5.866, 0.78, 7.494], [6.666, 5.965, 20.977], [8.889, 5.858, 16.807], [4.918, 7.078, 20.686], [6.374, 6.718, 16.401], [6.665, 4.592, 22.449], [4.726, 4.537, 18.202], [1.419, 3.301, 22.077], [2.531, 1.594, 12.843], [3.168, 4.592, 22.448], [6.694, 5.247, 18.533], [8.418, 8.551, 22.072], [6.821, 1.411, 16.787], [1.42, 9.806, 20.49], [10.096, 0.602, 18.858], [8.637, 4.569, 18.309], [10.493, 3.42, 18.119], [3.166, 5.965, 20.974], [3.167, 9.842, 22.449], [10.168, 0.718, 20.973], [10.167, 4.594, 22.449], [3.168, 2.151, 22.503], [6.668, 7.401, 22.502], [4.69, 9.292, 18.47], [1.419, 4.556, 20.493], [8.506, 8.894, 15.258], [5.284, 2.576, 17.456], [1.052, 5.774, 16.511], [10.34, 8.596, 18.206], [7.283, 7.472, 14.554], [8.416, 4.556, 20.494], [8.418, 3.301, 22.076], [7.517, 2.063, 14.852], [10.168, 2.153, 22.501], [3.167, 7.4, 22.499], [4.918, 1.83, 20.686], [10.168, 7.404, 22.5], [8.176, 2.71, 17.443], [5.654, 7.735, 18.079], [8.776, 0.196, 16.604], [8.416, 9.806, 20.489], [4.92, 8.042, 15.365], [8.849, 9.935, 13.582], [3.228, 0.577, 18.884], [3.179, 5.733, 18.912], [8.417, 7.08, 20.685], [10.129, 7.748, 15.255], [0.072, 2.767, 15.3], [8.043, 3.922, 14.281], [4.063, 10.328, 14.166], [6.738, 0.233, 18.558], [10.155, 1.824, 16.965], [6.667, 0.715, 20.976], [10.168, 5.774, 18.975], [4.665, 5.597, 16.61], [10.167, 9.844, 22.442], [1.419, 8.551, 22.073], [4.917, 9.803, 20.492], [1.419, 1.832, 20.686], [8.633, 9.561, 18.381], [1.401, 4.917, 18.328], [4.918, 4.554, 20.491], [6.668, 2.151, 22.502], [6.668, 9.842, 22.448], [4.918, 8.549, 22.075], [7.802, 8.294, 17.055], [8.417, 1.832, 20.685], [3.167, 0.715, 20.977], [3.33, 1.714, 17.136], [1.417, 7.081, 20.684], [1.391, 9.763, 18.398], [10.167, 5.966, 20.977], [4.918, 3.3, 22.075], [2.463, 0.356, 11.339], [0.538, 4.43, 10.437], [10.464, 8.862, 13.16], [4.638, 10.444, 16.707], [3.035, 6.305, 15.684], [2.556, 4.293, 12.102], [5.209, 1.901, 13.178], [0.864, 4.01, 13.983], [2.834, 3.469, 17.839], [8.534, 0.538, 10.412], [4.541, 6.188, 12.858], [6.967, 4.939, 15.435], [7.24, 0.508, 13.384], [8.98, 8.037, 10.703], [1.451, 0.762, 16.942], [6.151, 7.315, 12.892]]}, "run_times": ["melt and quench of 2 cells with the learned potential PET-MAD, 64 runs (160 atoms): 2,253 to 5,041 s each on 4 vCPUs (AMD EPYC, Intel Xeon).", "r²SCAN relaxation, 128 runs (160 atoms): 98 to 742 s each on 16 vCPUs (AMD EPYC, Intel Xeon).", "HSE06 single point, 4 runs (160 atoms): 437 to 565 s each on 16 vCPUs (AMD EPYC)."]}